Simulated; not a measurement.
{"formula": "Cs2NpBr6", "space_group": "Fm-3m", "property": "orbital make-up of the electronic states", "method": {"name": "r²SCAN+U (U = 1 eV on Np), with Löwdin's projections of the states", "program": "dft", "known_error": "We haven't tested it with a U on an f shell, and without a U another choice of orbitals often changes a share by 10 to 60% of itself, and typically moves a centre by 0.1 eV, or by 0.3 for an early metal's d and 0.7 for a metal's p."}, "notes": ["The DFT code projects the states on free atoms' orbitals, made orthogonal by Löwdin's method, and our own script averages over energy, so counts and shares are approximate.", "A shell's centre is the mean energy of the middle 80% of its filled states, over all its element's atoms, and its marks are the means around their 10% and 90% points. Its count includes its share of the bonds, so a formally empty shell has one too.", "Energies are from the valence-band top, and states are counted down to −12 eV, or −17 for Cs 5p, Np 6d and Br 4p. A shell may have gaps between its marks, so its centre is a mean and needn't be a level. Weight in a distant band can pull a mark far out, and the centre too.", "The U lowers the filled states of the shell that it acts on and raises the empty ones, so these figures depend on its size.", "In reality the 5f states of Np are much changed by spin–orbit coupling and by correlation, which are left out, so their figures are only a rough guide.", "The shares of the highest filled and the lowest empty state are means over any states that are degenerate with them. Those within 0.3 eV can differ, since a flatter band nearby can outweigh that state.", "The rest of the states lies in shells that aren't named, such as most elements' outer s, or in no orbital, as between the atoms. Most metals' empty p shells aren't projected on, so their neighbours' counts and shares take in part of that weight.", "The empty d shell of Cs isn't projected on, so the other atoms' shares take in part of that weight.", "The d shell of Np is wide enough to take in part of the neighbours' states, so its weight in the filled states can be too high.", "These states are calculated without spin–orbit coupling, which would split Br 4p and Cs 5p.", "The remaining notes are on the crystal's structure and ground state.", "One compound that might be among its lowest competing phases, CsNp₂Br₇ (structure by analogy, space group Pnma, with 40 atoms in its primitive cell), went uncalculated, so the energy above the hull may be too low.", "The ground state's moments on neptunium are the spins alone, without the orbital moments that spin–orbit coupling brings. The real moments on neptunium, and their order, may be quite different, or they may vanish.", "With spin–orbit coupling a gap in r²SCAN+U is usually too narrow, so it needn't be nearer the real one than the gap without.", "r²SCAN+U can choose the wrong magnetic order, or give one to a crystal that really has none."], "caution": "The crystal's structure or ground state is in some doubt; see the notes after the results.", "values": {"filled_shells": {"Cs 5p": {"electrons_per_atom": 6.0, "centre_eV": -6.64, "lower_mark_eV": -6.7, "upper_mark_eV": -6.6}, "Np 6d": {"electrons_per_atom": 2.3, "centre_eV": null, "lower_mark_eV": null, "upper_mark_eV": -1.4}, "Np 5f": {"electrons_per_atom": 3.8, "centre_eV": -0.76, "lower_mark_eV": -1.4, "upper_mark_eV": -0.1}, "Br 4p": {"electrons_per_atom": 5.4, "centre_eV": -1.15, "lower_mark_eV": -2.1, "upper_mark_eV": -0.3}}, "shares_within_0.3_eV_of_the_valence_band_top_percent": {"Br 4p": 72, "Np 5f": 27, "the rest": 1}, "shares_within_0.3_eV_of_the_conduction_band_bottom_percent": {"Np 5f": 83, "Br 4p": 15, "the rest": 1}, "shares_of_the_highest_filled_state_percent": {"Br 4p": 60, "Np 5f": 40, "the rest": 1}, "shares_of_the_lowest_empty_state_percent": {"Np 5f": 86, "Br 4p": 12, "the rest": 2}}, "structure": {"cell": {"a": 11.193}, "sites": [["Cs", "8c", 0.25, 0.25, 0.25], ["Np", "4a", 0, 0, 0], ["Br", "24e", 0.2473, 0, 0]], "relaxed_in": "r²SCAN+U (U = 1 eV on Np)", "starting_structure": "a calculated one from the Materials Project"}, "ground_state": {"method": "r²SCAN+U", "program": "dft", "energy_above_hull_meV_per_atom": 0, "magnetic_order": "antiferromagnetic"}, "notes_on_the_results": {"notes": ["Part of Np 6d lies far down, among the s bands, which pull its lower mark down to −13.4 eV, and can pull its centre too, which comes out at −3.50 eV, so neither is given as a value.", "The highest energy at which Cs 5p holds most of the states is −6.56 eV, and the next band begins 3.70 eV above that.", "The remaining notes are on the crystal's structure and ground state.", "The crystal's relaxation began in space group I4/mmm with 9 atoms in the primitive cell, and ended within 0.03 Å of the higher symmetry of space group Fm-3m.", "The spins lie 7.9 Å or more apart and hardly couple, so they would be paramagnetic at all but the lowest temperatures.", "The electrons with a U may settle in several states, and this is the lowest that a search found in this cell."]}, "run_times": {"this_property": ["r²SCAN+U single point with density of states (18 atoms, 48 k-points, 245-point k-mesh for the density of states, spin-polarised): 45 s on 16 vCPUs (AMD EPYC)."]}}